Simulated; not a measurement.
{"material": "HfO2 with In on 6.25% of the cation sites and compensating vacancies on 1.56% of the O sites, stress-free", "series": ["HfO2 with 2 X on cation sites and 1 anion vacancy, in a cell of 32 formula units, stress-free: the element X changes", "Fluorite oxides with 2 In on cation sites and 1 anion vacancy, in a cell of 32 formula units, stress-free: the host changes", "HfO2 with 2n In on cation sites and n anion vacancies, in a cell of 32 formula units, stress-free: the number n changes"], "method": "Plane-wave PAW DFT in our DFT code, with static nuclei, in a neutral periodic cell of 32 formula units, Hf30In2O63. Structures were searched with the learned potential PET-MAD, which also proposed the steps, and relaxed on r²SCAN+rVV10's forces at the k-point (¼, ¼, ¼). Values in r²SCAN, PBEsol and LDA are each relaxed again in that functional, on its own lattice, and HSE06's are single points on the r²SCAN+rVV10 structures. Energies, gaps and charges are taken on four k-points that include Γ, after a search for lower electronic states, which also tries spin in the main method, and in the others if the gap is narrow. A gap is between the last filled and the first empty level there, a defect's included. The smooth cutoff is centred at 570 eV, or 510 eV in HSE06. The cell's edges are free and its angles held, but for the monoclinic phase's own. The polar phase's long axis is a, its polar and spacer layers alternate along b, and its polar axis is c. Space groups are those of the pure oxides. Each phase was tested for a plateau by relaxing its atoms further, towards 0.001 eV/Å, and then its cell if they moved, and any fall of over 0.5 meV per formula unit was kept. The cations are in one fixed quasi-random arrangement. Coordinations are Hoppe's effective ones, with their weighted bond lengths. PET-MAD tried each compensating vacancy or guest anion on each site in turn, separately in each stress-free phase. The search for the tetragonal phase leans against forms in which Hf and Zr lose their eighth bond, and of two searches for a sevenfold phase, one that keeps it whole is preferred to one that half collapses. Two cells' levels are lined up by the mean electrostatic potential at their O atoms. There is no vibrational, surface or interface energy.", "known_errors": ["The checks against measurements give mean differences, for r²SCAN+rVV10 unless another method is named. Our marks were set beforehand. A value's is in brackets, and changes between compositions or stresses have to be within 50% of their size, with 80% going the right way.", "The polar phase's lattice constants, against measured ones of HfO2 with Ce, Y or Zr and of ZrO2: 0.6% off on 16 values (mark 1%). This met our marks.", "The HSE06 gap, against a film of Hf0.5Zr0.5O2: 6% too high on 1 value (mark 10%). This met our marks.", "The tetragonal phase's energy over the monoclinic's at 0 K, against the heats of that change in hot HfO2 and ZrO2: 28% too high on 2 values (mark 30%); the change is 98% off. This missed our marks.", "Whether the dopants with which one lab found a high remanent polarisation (Y, La, Sr, Ba, Nd, Sm and Er) favour polar over monoclinic HfO2, at 6.25%, more than those with a low one (Al, Ga, In, Mg, Co and Ni): 42 of 42 pairs go the right way. This met our marks. The order within either group wasn't tested.", "Which way HfO2's phases move with more Y, Sr, Ba, Mg or Ce, against experiment: 5 of 6 go the right way. This met our marks. The wrong one is Mg's.", "Other dopants weren't checked, nor the effects of vacancies or strain.", "VASP's r²SCAN+rVV10 differs by 6% on 23 energies (of 36 meV per formula unit on average).", "In undoped crystals, on 33 energies (of 47 meV per formula unit on average), the differences from the RPA are 6% for r²SCAN+rVV10, 33% for r²SCAN, 13% for PBEsol, 35% for LDA and 50% for HSE06.", "A doped cell's stress-free phases are searched twice, the second time harder. So a lower form may remain.", "Another quasi-random arrangement of the dopants changed 84 energies between phases by 24% on average, and 28 meV per formula unit at most."], "doubts": ["Some of these results are doubtful; see the notes after them."], "energy_over_the_polar_phase_meV_per_formula_unit": {"monoclinic (P2₁/c)": {"r²SCAN+rVV10": -42.6, "r²SCAN": -59.2, "PBEsol": -57.0, "LDA": -46.2, "HSE06": -67.6, "methods_agree_on_the_sign": "yes"}, "antipolar orthorhombic (Pbca)": {"r²SCAN+rVV10": -15.5, "r²SCAN": -11.6, "PBEsol": -11.3, "LDA": -12.6, "HSE06": -7.4, "methods_agree_on_the_sign": "yes"}, "tetragonal (P4₂/nmc)": {"r²SCAN+rVV10": 49.8, "r²SCAN": 49.8, "PBEsol": 43.8, "LDA": 39.9, "HSE06": 44.9, "methods_agree_on_the_sign": "yes"}, "non-polar orthorhombic (Pbcn)": {"r²SCAN+rVV10": 76.6, "r²SCAN": 33.5, "PBEsol": 71.4, "HSE06": 10.2, "methods_agree_on_the_sign": "yes among these, but there is no value in LDA"}}, "lowest_of_these": {"r²SCAN+rVV10": "monoclinic", "r²SCAN": "monoclinic", "PBEsol": "monoclinic", "LDA": "monoclinic", "HSE06": "monoclinic"}, "r²SCAN+rVV10_over_the_polar_phase_in_two_other_quasi_random_arrangements_searched_once_meV_per_formula_unit": [{"monoclinic": -35.0, "antipolar": -20.7, "tetragonal": 55.9, "Pbcn": 64.5}, {"monoclinic": -44.5, "antipolar": -19.2, "tetragonal": 47.1, "Pbcn": 71.4}], "changes": {"from": "HfO2, stress-free", "the monoclinic (P2₁/c) phase's energy over the polar phase's, in meV per formula unit": {"r²SCAN+rVV10": 1.6, "r²SCAN": 2.5, "PBEsol": 3.8, "LDA": 3.4, "HSE06": 1.7, "methods_agree_on_the_sign": "too close to tell"}, "the antipolar orthorhombic (Pbca) phase's energy over the polar phase's, in meV per formula unit": {"r²SCAN+rVV10": 4.3, "r²SCAN": 4.4, "PBEsol": 5.4, "LDA": 6.0, "HSE06": 6.0, "methods_agree_on_the_sign": "yes"}, "the tetragonal (P4₂/nmc) phase's energy over the polar phase's, in meV per formula unit": {"r²SCAN+rVV10": -31.5, "r²SCAN": -32.9, "PBEsol": -31.5, "LDA": -28.4, "HSE06": -32.3, "methods_agree_on_the_sign": "yes"}, "the non-polar orthorhombic (Pbcn) phase's energy over the polar phase's, in meV per formula unit": {"r²SCAN+rVV10": 10.7, "r²SCAN": 13.1, "PBEsol": 8.8, "HSE06": 14.3, "methods_agree_on_the_sign": "yes among these, but there is no value in LDA"}, "the polar phase's gap, in eV": {"r²SCAN+rVV10": -1.04, "r²SCAN": -0.97, "PBEsol": -0.89, "LDA": -0.89, "HSE06": -1.07, "methods_agree_on_the_sign": "yes"}, "the polar phase's last filled and first empty levels, in eV": {"HSE06": [0.02, -1.05]}}, "phases": {"polar orthorhombic (Pca2₁)": {"search": "PET-MAD relaxed 91 starts, of which 91 kept this phase, and r²SCAN+rVV10 refined 18.", "r²SCAN+rVV10": {"a_b_c_A": [5.232, 5.028, 5.062], "volume_per_cation_site_A3": 33.29, "by_element": {"In": {"coordination": 6.1, "bond_A": 2.179, "bader_charge_e": 2.01}, "Hf": {"coordination": 6.7, "bond_A": 2.129, "bader_charge_e": 2.73}, "O": {"coordination": 3.4, "bond_A": 2.131, "bader_charge_e": -1.36}}, "mean_anion_shifts_from_fluorite_A": {"tetragonal_along_a": 0.337, "polar_along_c": 0.267, "antipolar_along_c": 0.27}, "rms_shift_from_the_pure_phase_A": 0.09}, "r²SCAN": {"a_b_c_A": [5.248, 5.04, 5.077]}, "PBEsol": {"a_b_c_A": [5.231, 5.028, 5.061]}, "LDA": {"a_b_c_A": [5.184, 4.987, 5.017]}, "gap_eV": {"r²SCAN+rVV10": 3.94, "r²SCAN": 4.01, "PBEsol": 3.49, "LDA": 3.48, "HSE06": 5.07}, "lowest_sites_found": [{"what": "anion vacancy", "bonded_sites": ["Hf", "Hf", "In"], "nearest_dopant_A": 2.2}]}, "monoclinic (P2₁/c)": {"search": "PET-MAD relaxed 91 starts, of which 91 kept this phase, and r²SCAN+rVV10 refined 8.", "r²SCAN+rVV10": {"a_b_c_A": [5.275, 5.104, 5.18], "angles_deg": [90.0, 90.0, 99.2], "volume_per_cation_site_A3": 34.41, "by_element": {"In": {"coordination": 6.1, "bond_A": 2.168, "bader_charge_e": 2.0}, "Hf": {"coordination": 6.7, "bond_A": 2.124, "bader_charge_e": 2.72}, "O": {"coordination": 3.4, "bond_A": 2.127, "bader_charge_e": -1.36}}}, "r²SCAN": {"a_b_c_A": [5.305, 5.127, 5.18], "angles_deg": [90.0, 90.0, 99.4]}, "PBEsol": {"a_b_c_A": [5.284, 5.11, 5.175], "angles_deg": [90.0, 90.0, 99.5]}, "LDA": {"a_b_c_A": [5.229, 5.061, 5.14], "angles_deg": [90.0, 90.0, 99.5]}, "gap_eV": {"r²SCAN+rVV10": 3.83, "r²SCAN": 3.89, "PBEsol": 3.36, "LDA": 3.35, "HSE06": 4.94}, "last_filled_and_first_empty_levels'_shifts_from_the_polar_phase_eV": {"HSE06": [0.04, -0.09]}, "lowest_sites_found": [{"what": "anion vacancy", "bonded_sites": ["Hf", "Hf", "In"], "nearest_dopant_A": 2.1}]}, "antipolar orthorhombic (Pbca)": {"search": "PET-MAD relaxed 91 starts, of which 91 kept this phase, and r²SCAN+rVV10 refined 13.", "r²SCAN+rVV10": {"a_b_c_A": [5.226, 5.007, 5.051], "volume_per_cation_site_A3": 33.05, "by_element": {"In": {"coordination": 6.4, "bond_A": 2.182, "bader_charge_e": 2.02}, "Hf": {"coordination": 6.7, "bond_A": 2.129, "bader_charge_e": 2.73}, "O": {"coordination": 3.4, "bond_A": 2.131, "bader_charge_e": -1.36}}}, "r²SCAN": {"a_b_c_A": [5.237, 5.022, 5.066]}, "PBEsol": {"a_b_c_A": [5.226, 5.007, 5.051]}, "LDA": {"a_b_c_A": [5.184, 4.964, 5.006]}, "gap_eV": {"r²SCAN+rVV10": 4.17, "r²SCAN": 4.23, "PBEsol": 3.68, "LDA": 3.67, "HSE06": 5.26}, "last_filled_and_first_empty_levels'_shifts_from_the_polar_phase_eV": {"HSE06": [-0.11, 0.08]}, "lowest_sites_found": [{"what": "anion vacancy", "bonded_sites": ["Hf", "Hf", "Hf", "In"], "nearest_dopant_A": 2.2}]}, "tetragonal (P4₂/nmc)": {"search": "PET-MAD relaxed 99 starts, of which 96 kept this phase, and r²SCAN+rVV10 refined 18.", "r²SCAN+rVV10": {"a_b_c_A": [5.178, 5.057, 5.078], "volume_per_cation_site_A3": 33.24, "by_element": {"In": {"coordination": 6.1, "bond_A": 2.185, "bader_charge_e": 2.0}, "Hf": {"coordination": 6.7, "bond_A": 2.136, "bader_charge_e": 2.73}, "O": {"coordination": 3.4, "bond_A": 2.138, "bader_charge_e": -1.36}}, "rms_shift_from_the_pure_phase_A": 0.27, "share_of_Hf_and_Zr_with_eight_bonds_of_those_that_vacancies_allow": 0.57}, "r²SCAN": {"a_b_c_A": [5.202, 5.069, 5.093]}, "PBEsol": {"a_b_c_A": [5.174, 5.056, 5.08]}, "LDA": {"a_b_c_A": [5.115, 5.014, 5.036]}, "gap_eV": {"r²SCAN+rVV10": 4.07, "r²SCAN": 4.09, "PBEsol": 3.53, "LDA": 3.58, "HSE06": 5.17}, "last_filled_and_first_empty_levels'_shifts_from_the_polar_phase_eV": {"HSE06": [-0.02, 0.08]}, "lowest_sites_found": [{"what": "anion vacancy", "bonded_sites": ["Hf", "Hf", "Hf", "In"], "nearest_dopant_A": 2.1}]}, "non-polar orthorhombic (Pbcn)": {"search": "PET-MAD relaxed 91 starts, of which 91 kept this phase, and r²SCAN+rVV10 refined 10.", "r²SCAN+rVV10": {"a_b_c_A": [5.693, 4.919, 5.209], "volume_per_cation_site_A3": 36.47, "by_element": {"In": {"coordination": 5.4, "bond_A": 2.132, "bader_charge_e": 1.99}, "Hf": {"coordination": 5.8, "bond_A": 2.078, "bader_charge_e": 2.73}, "O": {"coordination": 2.9, "bond_A": 2.081, "bader_charge_e": -1.36}}}, "r²SCAN": {"a_b_c_A": [5.738, 4.913, 5.233]}, "PBEsol": {"a_b_c_A": [5.701, 4.92, 5.207]}, "gap_eV": {"r²SCAN+rVV10": 3.65, "r²SCAN": 3.7, "PBEsol": 3.29, "HSE06": 4.8}, "last_filled_and_first_empty_levels'_shifts_from_the_polar_phase_eV": {"HSE06": [-0.35, -0.62]}, "lowest_sites_found": [{"what": "anion vacancy", "bonded_sites": ["Hf", "Hf", "In"], "nearest_dopant_A": 2.0}]}}, "r²SCAN+rVV10_structure_of_the_polar_phase": {"cell_A": [[10.464, 0.0, 0.0], [0.0, 10.056, 0.0], [0.0, 0.0, 10.125]], "fractional_positions": {"In": "0.0107 0.0120 0.9871; 0.2349 0.5028 0.2554", "Hf": "0.0165 0.0092 0.4982; 0.9848 0.2397 0.2484; 0.9831 0.2417 0.7496; 0.0174 0.5088 0.9993; 0.0165 0.5041 0.5059; 0.9740 0.7208 0.2585; 0.9848 0.7424 0.7492; 0.2515 0.0173 0.2578; 0.2341 0.0099 0.7513; 0.2661 0.2411 0.0020; 0.2682 0.2440 0.5048; 0.2340 0.5092 0.7505; 0.2626 0.7415 0.9989; 0.2639 0.7403 0.4974; 0.5174 0.0079 0.9983; 0.5193 0.0091 0.5012; 0.4870 0.2445 0.2503; 0.4841 0.2425 0.7521; 0.5139 0.5127 0.9973; 0.5152 0.5107 0.4995; 0.4815 0.7413 0.2481; 0.4819 0.7426 0.7488; 0.7358 0.0095 0.2469; 0.7341 0.0098 0.7487; 0.7654 0.2435 0.9995; 0.7674 0.2416 0.4980; 0.7285 0.5058 0.2479; 0.7332 0.5091 0.7495; 0.7680 0.7415 0.9978; 0.7646 0.7429 0.5019", "O": "0.1334 0.1174 0.1291; 0.1214 0.1465 0.3752; 0.1331 0.1434 0.6237; 0.1213 0.1547 0.8719; 0.0652 0.4068 0.1750; 0.1833 0.4099 0.4475; 0.0644 0.4127 0.6871; 0.1862 0.4133 0.9349; 0.1163 0.6674 0.1233; 0.1132 0.6403 0.3800; 0.1340 0.6456 0.6263; 0.1172 0.6424 0.8735; 0.1742 0.9036 0.4109; 0.0678 0.9096 0.6741; 0.1825 0.9072 0.9243; 0.3906 0.1046 0.1271; 0.3733 0.1087 0.3795; 0.3855 0.1057 0.6273; 0.3672 0.1050 0.8776; 0.3142 0.3266 0.1844; 0.4348 0.3414 0.4312; 0.3158 0.3384 0.6850; 0.4322 0.3402 0.9326; 0.3826 0.6107 0.1212; 0.3686 0.6093 0.3756; 0.3821 0.6064 0.6240; 0.3669 0.6064 0.8727; 0.3089 0.8452 0.1763; 0.4284 0.8467 0.4243; 0.3168 0.8429 0.6740; 0.4322 0.8409 0.9275; 0.6348 0.1453 0.1249; 0.6203 0.1443 0.3744; 0.6346 0.1461 0.6249; 0.6151 0.1447 0.8752; 0.5629 0.4133 0.1782; 0.6822 0.4104 0.4295; 0.5649 0.4119 0.6814; 0.6818 0.4117 0.9298; 0.6322 0.6473 0.1243; 0.6157 0.6467 0.3738; 0.6324 0.6453 0.6245; 0.6168 0.6472 0.8736; 0.5712 0.9076 0.1781; 0.6837 0.9098 0.4278; 0.5674 0.9097 0.6782; 0.6847 0.9109 0.9294; 0.8835 0.1062 0.1231; 0.8696 0.1031 0.3729; 0.8836 0.1058 0.6220; 0.8604 0.1138 0.8683; 0.8138 0.3365 0.1838; 0.9348 0.3377 0.4288; 0.8167 0.3426 0.6762; 0.9323 0.3420 0.9302; 0.8752 0.5974 0.1263; 0.8641 0.6009 0.3759; 0.8826 0.6073 0.6252; 0.8663 0.6049 0.8749; 0.8365 0.8460 0.1758; 0.9316 0.8389 0.4272; 0.8167 0.8418 0.6774; 0.9310 0.8360 0.9244"}}, "notes_on_the_results": {"doubts": ["The cell that is listed as tetragonal is so only on average. It has distorted with the cell's own period, and only 57% of the Hf and Zr that could have eight bonds keep them. An undistorted tetragonal phase would lie higher.", "In LDA, the Pbcn phase relaxed to a structure nearer to the polar phase. It ended 0.08 Å rms from the pure polar phase, with 0 atoms over 0.7 Å from its sites, and 4% of the way to another variant of it."]}, "run_times": ["one phase's search with PET-MAD, and its r²SCAN+rVV10 relaxations in our DFT code, 15 runs (95 atoms): 460 to 1,426 s each on 4 vCPUs (AMD EPYC).", "one phase's search with PET-MAD, and its r²SCAN+rVV10 relaxations in our DFT code, 5 runs (95 atoms): 725 to 2,362 s each on 8 vCPUs (AMD EPYC).", "tighter r²SCAN+rVV10 relaxations of the phases in our DFT code, 15 runs (95 atoms): 68 to 331 s each on 8 vCPUs (AMD EPYC, Intel Xeon).", "r²SCAN+rVV10 single points in our DFT code, with a search for lower electronic states and Bader charges (95 atoms): 1,249 s on 8 vCPUs (AMD EPYC).", "the phases, bands and saddle relaxed again in r²SCAN, in our DFT code, with steps from PET-MAD (95 atoms): 1,395 s on 8 vCPUs (AMD EPYC).", "tighter r²SCAN relaxations of the phases in our DFT code (95 atoms): 482 s on 8 vCPUs (Intel Xeon).", "r²SCAN single points in our DFT code, with a search for lower electronic states (95 atoms): 394 s on 16 vCPUs (AMD EPYC).", "the phases, bands and saddle relaxed again in PBEsol, in our DFT code, with steps from PET-MAD (95 atoms): 1,574 s on 4 vCPUs (AMD EPYC).", "tighter PBEsol relaxations of the phases in our DFT code (95 atoms): 247 s on 8 vCPUs (AMD EPYC).", "PBEsol single points in our DFT code, with a search for lower electronic states (95 atoms): 155 s on 8 vCPUs (AMD EPYC).", "the phases, bands and saddle relaxed again in LDA, in our DFT code, with steps from PET-MAD (95 atoms): 2,057 s on 4 vCPUs (AMD EPYC).", "tighter LDA relaxations of the phases in our DFT code (95 atoms): 194 s on 8 vCPUs (AMD EPYC).", "LDA single points in our DFT code, with a search for lower electronic states (95 atoms): 83 s on 16 vCPUs (AMD EPYC).", "HSE06 single points in our DFT code, with a search for lower electronic states (95 atoms): 81 s on one H200.", "r²SCAN+rVV10 single points in our DFT code, with a search for lower electronic states, 2 runs (95 atoms): 92 to 544 s each on 16 vCPUs (AMD EPYC, Intel Xeon).", "r²SCAN+rVV10 single points in our DFT code, with a search for lower electronic states (95 atoms): 210 s on 8 vCPUs (AMD EPYC).", "HSE06 single points in our DFT code, with a search for lower electronic states (95 atoms): 82 s on one H100."]}